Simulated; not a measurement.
{"formula": "Ni2ZnGe2", "space_group": "P-3m1", "property": "orbital make-up of the electronic states", "method": {"name": "r²SCAN, with Löwdin's projections of the states", "program": "our DFT code", "known_error": "In our tests on 61 crystals, our DFT code and VASP agreed within 0.05 eV on a centre and 1 point on a share nine times in ten, but another choice of orbitals often changes a share by 10 to 60% of itself, and typically moves a centre by 0.1 eV, or by 0.3 for an early metal's d and 0.7 for a metal's p."}, "notes": ["Our DFT code projects the states on free atoms' orbitals, made orthogonal by Löwdin's method, and our own script averages over energy, so counts and shares are approximate.", "A shell's centre is the mean energy of the middle 80% of its filled states, over all its element's atoms, and its marks are the means around their 10% and 90% points. Its count includes its share of the bonds, so a formally empty shell has one too.", "In our tests against measurement (in arXiv:1505.05245 and arXiv:2007.11150), r²SCAN put the d states of Zn and Cd 1.6 to 3.2 eV too high.", "Energies are from the Fermi level, and states are counted down to −12 eV, or −17 for Zn 3d, Ge 4s and Ge 4p. A shell may have gaps between its marks, so its centre is a mean and needn't be a level. Weight in a distant band can pull a mark far out, and the centre too.", "Densities of states are of both spins, and are converged to about 5%, except beside narrow peaks and in dips. Those at the Fermi level are averaged over about 0.1 eV, so beside a steep edge they take in its tail.", "The rest of the states lies in shells that aren't named, such as most elements' outer s, or in no orbital, as between the atoms. Most metals' empty p shells aren't projected on, so their neighbours' counts and shares take in part of that weight."], "structure": {"cell": {"a": 4.1, "c": 4.704}, "sites": [["Ni", "2d", "1/3", "2/3", 0.1597], ["Zn", "1a", 0, 0, 0], ["Ge", "2d", "1/3", "2/3", 0.659]], "relaxed_in": "r²SCAN", "starting_structure": "a calculated one from the Alexandria database"}, "values": {"filled_shells": {"Ni 3d": {"electrons_per_atom": 9.0, "centre_eV": -2.61, "lower_mark_eV": -4.4, "upper_mark_eV": -1.4}, "Zn 3d": {"electrons_per_atom": 10.0, "centre_eV": -7.96, "lower_mark_eV": -8.2, "upper_mark_eV": -7.4}, "Ge 4s": {"electrons_per_atom": 1.5, "centre_eV": -9.7, "lower_mark_eV": -12.3, "upper_mark_eV": -4.2}, "Ge 4p": {"electrons_per_atom": 3.1, "centre_eV": -4.67, "lower_mark_eV": -9.0, "upper_mark_eV": -1.4}}, "states_at_the_fermi_level_per_eV_per_atom": 0.23, "mean_states_per_eV_per_atom_in_ranges_from_the_fermi_level": {"−1.5 to 0 eV": 0.39, "−0.3 to 0 eV": 0.24, "0 to 0.3 eV": 0.25, "0 to 1.5 eV": 0.38}, "shares_at_the_fermi_level_percent": {"Ni 3d": 46, "Ge 4p": 37, "Ge 4s": 4, "Zn 3d": 1, "the rest": 12}, "states_at_the_fermi_level_per_eV_per_atom_of_its_element": {"Ni 3d": 0.26, "Zn 3d": 0.007, "Ge 4s": 0.022, "Ge 4p": 0.21}}, "ground_state": {"method": "r²SCAN", "program": "our DFT code", "energy_above_hull_meV_per_atom": 26, "magnetic_order": "none"}, "notes_on_the_results": {"notes": ["Within 1.5 eV of the Fermi level the density of states, per eV and atom and averaged over about 0.1 eV, is highest (1.03) at the lower end of that range. Within 1.5 eV of the Fermi level it is lowest (0.22) at +0.05 eV."]}, "run_times": {"this_property": ["Our DFT code, r²SCAN single point with density of states (5 atoms, 800 k-points, 5,054-point k-mesh for the density of states): 27 s on 4 vCPUs (AMD EPYC)."]}}